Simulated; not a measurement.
{"formula": "La2CuMnO6", "space_group": "C2/m", "property": "quasiparticle band gap", "method": {"name": "G₀W₀ from r²SCAN+U, without phonons or spin–orbit coupling", "program": "VASP 6.6.1", "known_error": "We have no test of this start against measurement, and in our tests on 16 magnetic insulators of 3d metals, G₀W₀ from r²SCAN missed the measured gap, mostly an optical one, by 0.35 eV on average and by 1.1 at worst, and was usually too narrow, but in one more, which r²SCAN leaves nearly without a gap, it was 2.3 eV too narrow."}, "notes": ["The remaining notes are on the crystal's structure and ground state.", "r²SCAN+U can choose the wrong magnetic order, or give one to a crystal that really has none."], "caution": "The crystal's structure or ground state is in some doubt; see the notes after the results.", "structure": {"cell": {"a": 9.728, "b": 5.364, "c": 5.434, "beta": 123.65}, "sites": [["La", "4i", 0.2514, 0, 0.7604], ["Cu", "2a", 0, 0, 0], ["Mn", "2d", 0, 0.5, 0.5], ["O", "4i", 0.2716, 0, 0.3449], ["O", "8j", 0.0422, 0.2522, 0.7885]], "relaxed_in": "r²SCAN+U (U = 1.7 eV on Mn)", "starting_structure": "a calculated one from the Alexandria database"}, "values": {"band_gap_eV": null}, "ground_state": {"method": "r²SCAN+U", "program": "our DFT code", "energy_above_hull_meV_per_atom": 0, "band_gap_eV": 0.38, "magnetic_order": "antiferromagnetic"}, "notes_on_the_results": {"notes": ["G₀W₀ gives no result, since VASP's run in r²SCAN+U ended with no gap, and so would screen the crystal as a metal. The ground state has a gap, so that run probably settled in another state.", "The remaining notes are on the crystal's structure and ground state.", "The crystal's relaxation began in space group R-3 with 10 atoms in the primitive cell, and didn't keep that symmetry.", "The crystal has moments on Cu, which has no U, and in our tests on such compounds the gap in r²SCAN+U was typically a third of HSE06's."]}, "run_times": {"this_property": ["VASP, ground state for G₀W₀, unfinished (20 atoms, 2×2×2 k-mesh): 3.2 min on 16 vCPUs (Intel Xeon)."]}}